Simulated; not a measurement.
{"formula": "Y2MnAg", "space_group": "P4/mmm", "property": "Bader charges", "method": {"name": "r²SCAN, with Bader's analysis of the density", "program": "our DFT code", "known_error": "In our tests on over 100 crystals, our DFT code's and VASP's mean charges of an element differed by 0.01 e in the median, and by about 0.3 e at most, in perchlorates, where our DFT code's match a calculation with all the electrons."}, "notes": ["A Bader charge is not an oxidation state: in a salt it's usually smaller, and in an alloy it also counts how the atoms share the space.", "Our own script averages the atoms' charges, and gives any maximum of the density on a bond between two like atoms of a non-metal or metalloid to those atoms.", "Electrons between the atoms, as in an electride, count as an atom's unless the density has a maximum there.", "The remaining notes are on the crystal's structure and ground state.", "r²SCAN can give a metal moments that are too large, or that the real one lacks, and can choose the wrong order."], "values": {"mean_charges_e": {"Y": 1.41, "Mn": -1.31, "Ag": -1.51}, "mean_basin_volumes_Å3": {"Y": 18.0, "Mn": 28.8, "Ag": 30.4}}, "structure": {"cell": {"a": 3.627, "c": 7.238}, "sites": [["Y", "2g", 0, 0, 0.2464], ["Mn", "1c", 0.5, 0.5, 0], ["Ag", "1d", 0.5, 0.5, 0.5]], "relaxed_in": "r²SCAN", "starting_structure": "a calculated one from the Alexandria database"}, "ground_state": {"method": "r²SCAN", "program": "our DFT code", "energy_above_hull_meV_per_atom": 41, "magnetic_order": "ferromagnetic"}, "run_times": {"this_property": ["Our DFT code, r²SCAN single point with Bader charges (4 atoms, 2,592 k-points, spin-polarised): 2.2 min on 4 vCPUs (Intel Xeon)."]}}